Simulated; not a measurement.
{"material": "Hf0.75Zr0.25O2 with Ge on 3.12% of the cation sites, stress-free", "wanted": "its permittivity, stiffness and piezoelectric constants", "series": ["Fluorite oxides with 1 Ge on cation sites, in a cell of 32 formula units, stress-free: the host changes", "Hf0.75Zr0.25O2 with 1 X on cation sites, in a cell of 32 formula units, stress-free: the element X changes", "Hf0.75Zr0.25O2 with n Ge on cation sites, in a cell of 32 formula units, stress-free: the number n changes"], "method": "Plane-wave PAW DFT in our DFT code, at 0 K, in a neutral periodic cell of 32 formula units, Hf23Zr8GeO64, with a smooth cutoff centred at 570 eV (510 in HSE06). Structures were searched with the learned potential PET-MAD, and relaxed on the forces of r²SCAN+rVV10. The cations are in one fixed quasi-random arrangement. The search for the tetragonal phase leans against forms in which Hf and Zr lose their eighth bond, so such a form can lie lower. The cell's edges are relaxed and its angles held, but for the monoclinic one. Values in r²SCAN, PBEsol, LDA and HSE06 are each relaxed again in that functional, on its own lattice. Gaps are between the last filled and the first empty level on four k-points that include Γ, after a search for lower electronic states. Optical permittivities and Born charges are by perturbation theory, on k-points that our DFT code refines. The ions' harmonic response, the stiffness and the Berry phases are by finite differences on the k-point (¼, ¼, ¼), and in HSE06 on those four points.", "definitions": "Permittivities are relative and at fixed strain, stiffnesses are at fixed field, and piezoelectric constants are the proper ones. All are those of one domain, with no part from moving walls, hopping defects or a change of phase. Axes 1, 2 and 3 are x, y and z, which lie along or near each cell's a, b and c. In the polar phase a is the long axis, and c points along the polarisation as counted from the fluorite structure. The tetragonal phase has a cell like the fluorite's, and its fourfold axis is that of its largest shift, which is usually a. d33f is along c, with the plane across it clamped. A mean is a third of the trace. The effective polar frequency is that at which one vibration with all the Born charges' strength would give the ions' part of the permittivity. The shifts are means along axis 3, for a field or a strain along it, and linearity is tested only there. Coordinations are Hoppe's effective ones.", "known_errors": ["Mean errors of r²SCAN+rVV10 against measurements at room temperature, with marks that were set beforehand: monoclinic and polar fluorites' static permittivity, 17% on 4 values (mark 25%); bulk yttria-stabilised zirconia's static permittivity, 21% on 4 values (mark 20%) and 44% on 1 change with doping, which misses; doped tetragonal and cubic films' static permittivity, 41% on 6 values (mark 25%), which misses; yttria-stabilised zirconia's optical permittivity, 9% on 1 value (mark 10%).", "For HfO2 and its alloys alone, the sizes were off by these amounts: static permittivity −31 to +145% (8 values).", "For ZrO2 and its alloys alone, the sizes were off by these amounts: static permittivity −11 to +27% (6 values); optical permittivity +9% (1 value).", "Laboratories differ by up to about half on these permittivities. Stiffnesses, piezoelectric constants, strained films and uncompensated vacancies weren't checked against measurements.", "Against denser k-meshes, in one or two doped cells, the semilocal permittivities, stiffnesses and e33 moved by 0.2% at most, and the shears' e by under 2%, but the one k-point splits tetragonal HfO2's two equal principal values by up to 6%.", "In 16 polar cells VASP, along our DFT code's patterns of shifts, differed on average by 2.9% in the ions' part of ε33, 3.7% in e33 and 0.6% in C33.", "In 3 doped hafnias, the standard deviation between two or three quasi-random arrangements was 0 to 2% in the monoclinic phase's mean static permittivity, 1 to 5% in the polar one's, 18 to 39% in the tetragonal one's and 7 to 43% in e33.", "In 5 doped zirconias, the standard deviation between two or three quasi-random arrangements was 0 to 1% in the monoclinic phase's mean static permittivity, 1 to 10% in the polar one's, 2 to 7% in the tetragonal one's and 3 to 32% in e33."], "doubts": ["Some of these results are doubtful; see the notes after them."], "phases": {"polar orthorhombic (Pca2₁)": {"mean_static_permittivity": {"r²SCAN+rVV10": 22.3, "r²SCAN": 23.1, "PBEsol": 23.6, "LDA": 22.2, "HSE06": 22.4}, "static_permittivity_11_22_33": {"r²SCAN+rVV10": [19.2, 24.3, 23.3], "r²SCAN": [19.7, 25.5, 24.2], "PBEsol": [20.4, 26.1, 24.2], "LDA": [19.4, 24.5, 22.7], "HSE06": [19.0, 24.5, 23.5]}, "mean_optical_permittivity": {"r²SCAN+rVV10": 4.8, "r²SCAN": 4.77, "PBEsol": 5.22, "LDA": 5.23, "HSE06": 4.47}, "e33_C_per_m2": {"r²SCAN+rVV10": -1.56, "r²SCAN": -1.47, "PBEsol": -1.48, "LDA": -1.61, "HSE06": -1.48}, "e31_C_per_m2": {"r²SCAN+rVV10": -1.96, "r²SCAN": -2.28, "PBEsol": -1.88, "LDA": -1.53, "HSE06": -2.32}, "e32_C_per_m2": {"r²SCAN+rVV10": -1.63, "r²SCAN": -1.63, "PBEsol": -1.57, "LDA": -1.53, "HSE06": -1.57}, "e15_C_per_m2": {"r²SCAN+rVV10": -0.33, "r²SCAN": -0.42, "PBEsol": -0.32, "LDA": -0.23, "HSE06": -0.45}, "e24_C_per_m2": {"r²SCAN+rVV10": 0.69, "r²SCAN": 0.69, "PBEsol": 0.74, "LDA": 0.76, "HSE06": 0.62}, "d33_pm_per_V": {"r²SCAN+rVV10": -2.2, "r²SCAN": -1.8, "PBEsol": -2.1, "LDA": -2.7, "HSE06": -1.8}, "d31_pm_per_V": {"r²SCAN+rVV10": -4.0, "r²SCAN": -5.7, "PBEsol": -3.9, "LDA": -2.2, "HSE06": -6.1}, "d32_pm_per_V": {"r²SCAN+rVV10": -2.0, "r²SCAN": -1.7, "PBEsol": -2.0, "LDA": -2.0, "HSE06": -1.4}, "d15_pm_per_V": {"r²SCAN+rVV10": -3.8, "r²SCAN": -5.4, "PBEsol": -3.9, "LDA": -2.5, "HSE06": -6.0}, "d24_pm_per_V": {"r²SCAN+rVV10": 7.5, "r²SCAN": 7.7, "PBEsol": 8.7, "LDA": 8.4, "HSE06": 6.8}, "d33f_pm_per_V": {"r²SCAN+rVV10": -3.93, "r²SCAN": -3.69, "PBEsol": -3.89, "LDA": -4.07, "HSE06": -3.66}, "C11_C22_C33_GPa": {"r²SCAN+rVV10": [364, 402, 398], "r²SCAN": [333, 398, 399], "PBEsol": [352, 384, 382], "LDA": [395, 404, 396], "HSE06": [324, 405, 405]}, "C23_C13_C12_GPa": {"r²SCAN+rVV10": [133, 107, 139], "r²SCAN": [131, 96, 126], "PBEsol": [129, 108, 137], "LDA": [138, 125, 158], "HSE06": [132, 90, 123]}, "C44_C55_C66_GPa": {"r²SCAN+rVV10": [92, 87, 129], "r²SCAN": [90, 78, 121], "PBEsol": [85, 81, 122], "LDA": [91, 92, 133], "HSE06": [91, 75, 120]}, "Hill_bulk_and_shear_moduli_GPa": {"r²SCAN+rVV10": [213, 112], "r²SCAN": [203, 107], "PBEsol": [207, 105], "LDA": [226, 113], "HSE06": [200, 107]}, "gap_eV": {"r²SCAN+rVV10": 4.47, "r²SCAN": 4.5, "PBEsol": 3.78, "LDA": 3.8, "HSE06": 5.71}, "lattice_constants_A": {"r²SCAN+rVV10": [5.252, 5.019, 5.048], "r²SCAN": [5.271, 5.03, 5.063], "PBEsol": [5.245, 5.017, 5.044], "LDA": [5.197, 4.978, 5.001], "HSE06": [5.267, 5.029, 5.061]}, "what_explains_them_in_r²SCAN+rVV10": {"volume_per_cation_site_A3": 33.27, "density_g_per_cm3": 9.253, "by_element": {"Ge": {"coordination": 5.7, "bond_A": 1.932, "bader_charge_e": 2.51, "mean_born_charge_e": 4.41, "shift_against_O_pm_per_MV_per_cm": 0.43, "shift_against_O_pm_per_percent_of_strain": -0.4}, "Hf": {"coordination": 6.7, "bond_A": 2.127, "bader_charge_e": 2.73, "mean_born_charge_e": 5.22, "shift_against_O_pm_per_MV_per_cm": 0.75, "shift_against_O_pm_per_percent_of_strain": -1.12}, "Zr": {"coordination": 6.7, "bond_A": 2.143, "bader_charge_e": 2.69, "mean_born_charge_e": 5.3, "shift_against_O_pm_per_MV_per_cm": 0.79, "shift_against_O_pm_per_percent_of_strain": -1.17}, "O": {"coordination": 3.3, "bond_A": 2.122, "bader_charge_e": -1.36, "mean_born_charge_e": -2.61}}, "largest_shear_stress_that_the_held_shape_leaves_GPa": 0.9, "anions'_mean_polar_shift_A": 0.267, "effective_polar_frequency_per_cm": 307, "ions'_part_of_the_permittivity_33": {"linear": 18.6, "between fields of ±1 MV/cm": 18.6}, "with_the_ions_clamped": {"e33_C_per_m2": 0.61, "C33_GPa": 450}, "ions'_part_of_e33_C_per_m2": {"linear": -2.17, "between strains of ±0.5%": -2.18}}}, "tetragonal (P4₂/nmc)": {"mean_static_permittivity": {"r²SCAN+rVV10": 60.4, "r²SCAN": 93.9, "PBEsol": 60.9, "LDA": 42.0, "HSE06": 65.2}, "static_permittivity's_principal_values": {"r²SCAN+rVV10": [18.0, 79.0, 84.1], "r²SCAN": [17.9, 113.5, 150.4], "PBEsol": [19.4, 79.4, 83.9], "LDA": [20.1, 52.0, 54.0], "HSE06": [18.4, 85.8, 91.5]}, "mean_optical_permittivity": {"r²SCAN+rVV10": 4.83, "r²SCAN": 4.8, "PBEsol": 5.26, "LDA": 5.29, "HSE06": 4.51}, "Hill_bulk_and_shear_moduli_GPa": {"r²SCAN+rVV10": [198, 58]}, "gap_eV": {"r²SCAN+rVV10": 4.9, "r²SCAN": 4.92, "PBEsol": 4.31, "LDA": 4.24, "HSE06": 6.1}, "lattice_constants_A": {"r²SCAN+rVV10": [5.184, 5.051, 5.051], "r²SCAN": [5.211, 5.062, 5.062], "PBEsol": [5.169, 5.048, 5.047], "LDA": [5.096, 5.009, 5.008], "HSE06": [5.193, 5.058, 5.058]}, "share_of_Hf_and_Zr_with_eight_bonds_of_those_that_vacancies_allow": {"r²SCAN+rVV10": 1.0, "r²SCAN": 1.0, "PBEsol": 1.0, "LDA": 1.0, "HSE06": 1.0}, "what_explains_them_in_r²SCAN+rVV10": {"volume_per_cation_site_A3": 33.06, "density_g_per_cm3": 9.31, "by_element": {"Ge": {"coordination": 4.0, "bond_A": 1.792, "bader_charge_e": 2.49, "mean_born_charge_e": 3.85, "shift_against_O_pm_per_MV_per_cm": 1.41}, "Hf": {"coordination": 6.5, "bond_A": 2.134, "bader_charge_e": 2.74, "mean_born_charge_e": 5.29, "shift_against_O_pm_per_MV_per_cm": 3.29}, "Zr": {"coordination": 6.7, "bond_A": 2.152, "bader_charge_e": 2.7, "mean_born_charge_e": 5.37, "shift_against_O_pm_per_MV_per_cm": 2.63}, "O": {"coordination": 3.2, "bond_A": 2.118, "bader_charge_e": -1.36, "mean_born_charge_e": -2.63}}, "anions'_mean_tetragonal_shift_along_a_b_c_A": [0.27, 0.05, 0.04], "effective_polar_frequency_per_cm": 172, "ions'_part_of_the_permittivity_33": {"linear": 76.4, "between fields of ±1 MV/cm": 75.5}}}, "monoclinic (P2₁/c)": {"mean_static_permittivity": {"r²SCAN+rVV10": 18.0, "r²SCAN": 18.4, "PBEsol": 18.9, "LDA": 18.0, "HSE06": 17.8}, "static_permittivity's_principal_values": {"r²SCAN+rVV10": [15.0, 18.5, 20.5], "r²SCAN": [15.4, 18.9, 21.0], "PBEsol": [15.7, 19.4, 21.6], "LDA": [14.9, 18.6, 20.7], "HSE06": [15.2, 18.1, 20.1]}, "mean_optical_permittivity": {"r²SCAN+rVV10": 4.65, "r²SCAN": 4.62, "PBEsol": 5.04, "LDA": 5.06, "HSE06": 4.32}, "Hill_bulk_and_shear_moduli_GPa": {"r²SCAN+rVV10": [194, 97]}, "gap_eV": {"r²SCAN+rVV10": 4.22, "r²SCAN": 4.26, "PBEsol": 3.58, "LDA": 3.59, "HSE06": 5.44}, "lattice_constants_A": {"r²SCAN+rVV10": [5.29, 5.096, 5.167], "r²SCAN": [5.32, 5.117, 5.166], "PBEsol": [5.29, 5.098, 5.162], "LDA": [5.233, 5.051, 5.13], "HSE06": [5.321, 5.124, 5.156]}, "what_explains_them_in_r²SCAN+rVV10": {"angles_deg": [90.0, 90.0, 99.1], "volume_per_cation_site_A3": 34.39, "density_g_per_cm3": 8.95, "by_element": {"Ge": {"coordination": 5.7, "bond_A": 1.934, "bader_charge_e": 2.51, "mean_born_charge_e": 4.45, "shift_against_O_pm_per_MV_per_cm": 0.66}, "Hf": {"coordination": 6.7, "bond_A": 2.124, "bader_charge_e": 2.72, "mean_born_charge_e": 5.15, "shift_against_O_pm_per_MV_per_cm": 0.51}, "Zr": {"coordination": 6.7, "bond_A": 2.134, "bader_charge_e": 2.69, "mean_born_charge_e": 5.24, "shift_against_O_pm_per_MV_per_cm": 0.52}, "O": {"coordination": 3.4, "bond_A": 2.12, "bader_charge_e": -1.35, "mean_born_charge_e": -2.58}}, "largest_shear_stress_that_the_held_shape_leaves_GPa": 0.9, "effective_polar_frequency_per_cm": 346, "ions'_part_of_the_permittivity_33": {"linear": 13.9, "between fields of ±1 MV/cm": 13.9}}}}, "changes": {"from": "Hf0.75Zr0.25O2, stress-free", "the polar phase's mean static permittivity": {"r²SCAN+rVV10": 0.4, "r²SCAN": 0.5, "PBEsol": 0.4, "LDA": 0.3, "HSE06": 0.7, "methods_agree_on_the_sign": "yes"}, "the polar phase's e33, in C/m²": {"r²SCAN+rVV10": -0.1, "r²SCAN": -0.15, "PBEsol": -0.09, "LDA": -0.07, "HSE06": -0.16, "methods_agree_on_the_sign": "yes"}, "the polar phase's d33 with its plane clamped, in pm/V": {"r²SCAN+rVV10": -0.29, "r²SCAN": -0.41, "PBEsol": -0.28, "LDA": -0.18, "HSE06": -0.45, "methods_agree_on_the_sign": "yes"}, "the tetragonal phase's mean static permittivity": {"r²SCAN+rVV10": -8.5, "r²SCAN": -2.4, "PBEsol": -12.0, "LDA": -8.6, "HSE06": -5.9, "methods_agree_on_the_sign": "yes"}, "the monoclinic phase's mean static permittivity": {"r²SCAN+rVV10": 0.1, "r²SCAN": 0.2, "PBEsol": 0.1, "LDA": 0.0, "HSE06": 0.3, "methods_agree_on_the_sign": "too close to tell"}}, "r²SCAN+rVV10_structure_of_the_polar_phase": {"cell_A": [[10.503, 0.0, 0.0], [0.0, 10.039, 0.0], [0.0, 0.0, 10.096]], "fractional_positions": {"Ge": "0.9698 0.0031 0.9862", "Hf": "0.9838 0.9897 0.5029; 0.0218 0.7609 0.2492; 0.9862 0.4937 0.4978; 0.0155 0.2601 0.7485; 0.7721 0.9909 0.2463; 0.7347 0.7565 0.9969; 0.7342 0.7581 0.4987; 0.7686 0.4911 0.2518; 0.7349 0.2587 0.4990; 0.4861 0.9917 0.0001; 0.5132 0.7575 0.7496; 0.5191 0.7560 0.2503; 0.4830 0.4898 0.0030; 0.4835 0.4907 0.4995; 0.5143 0.2603 0.7497; 0.5178 0.2580 0.2508; 0.2654 0.9938 0.7524; 0.2705 0.9892 0.2528; 0.2373 0.7586 0.0045; 0.2321 0.7583 0.5044; 0.2655 0.4886 0.2509; 0.2337 0.2512 0.9980; 0.2335 0.2573 0.5003", "Zr": "0.0130 0.7633 0.7583; 0.9855 0.4911 0.0019; 0.0158 0.2523 0.2497; 0.7607 0.9929 0.7489; 0.7652 0.4919 0.7481; 0.7340 0.2605 0.9997; 0.4852 0.9900 0.5004; 0.2640 0.4937 0.7516", "O": "0.8615 0.8627 0.8764; 0.8819 0.8541 0.6241; 0.8671 0.8518 0.3701; 0.9081 0.8744 0.1172; 0.9307 0.5932 0.8241; 0.8173 0.5892 0.5671; 0.9357 0.5889 0.3188; 0.8187 0.5949 0.0751; 0.8657 0.3557 0.8726; 0.8848 0.3559 0.6229; 0.8671 0.3543 0.3746; 0.8842 0.3549 0.1245; 0.9341 0.0907 0.8242; 0.8171 0.0907 0.5712; 0.9345 0.0880 0.3248; 0.8199 0.0886 0.0617; 0.6115 0.8930 0.8739; 0.6325 0.8920 0.6242; 0.6191 0.8938 0.3732; 0.6445 0.8901 0.1238; 0.6832 0.6619 0.8189; 0.5670 0.6587 0.5706; 0.6839 0.6571 0.3218; 0.5680 0.6584 0.0689; 0.6138 0.3956 0.8750; 0.6330 0.3934 0.6241; 0.6171 0.3928 0.3756; 0.6343 0.3959 0.1259; 0.6816 0.1620 0.8186; 0.5674 0.1596 0.5703; 0.6881 0.1593 0.3171; 0.5692 0.1579 0.0723; 0.3618 0.8581 0.8760; 0.3818 0.8549 0.6271; 0.3676 0.8511 0.3761; 0.3964 0.8565 0.1246; 0.4322 0.5910 0.8235; 0.3187 0.5904 0.5715; 0.4346 0.5868 0.3185; 0.3170 0.5883 0.0736; 0.3645 0.3548 0.8766; 0.3832 0.3553 0.6253; 0.3662 0.3540 0.3759; 0.3852 0.3521 0.1258; 0.4331 0.0917 0.8213; 0.3161 0.0891 0.5717; 0.4373 0.0894 0.3207; 0.3180 0.0874 0.0707; 0.1026 0.9030 0.8974; 0.1320 0.8956 0.6351; 0.1172 0.8939 0.3837; 0.1568 0.8731 0.1436; 0.1821 0.6660 0.8226; 0.0671 0.6597 0.5756; 0.1831 0.6539 0.3290; 0.0706 0.6537 0.0743; 0.1146 0.3942 0.8740; 0.1337 0.3938 0.6238; 0.1163 0.3910 0.3740; 0.1360 0.3822 0.1236; 0.1834 0.1627 0.8165; 0.0662 0.1587 0.5706; 0.1850 0.1572 0.3206; 0.0634 0.1387 0.0644"}}, "notes_on_the_results": {"doubts": ["The methods disagree widely on the tetragonal phase's mean static permittivity: from 42.0 to 93.9."]}, "run_times": ["one phase's search with PET-MAD, and its r²SCAN+rVV10 relaxations in our DFT code, 6 runs (96 atoms): 248 to 504 s each on 8 vCPUs (Intel Xeon).", "r²SCAN+rVV10 relaxations and responses to fields and strains, for 3 phases, in our DFT code (96 atoms): 6,822 s on 16 vCPUs (Intel Xeon).", "the phases relaxed again in r²SCAN, in our DFT code, with steps from PET-MAD (96 atoms): 245 s on 8 vCPUs (Intel Xeon).", "r²SCAN relaxations and responses to fields and strains, for 3 phases, in our DFT code (96 atoms): 6,604 s on 16 vCPUs (Intel Xeon Platinum 8259CL).", "the phases relaxed again in PBEsol, in our DFT code, with steps from PET-MAD (96 atoms): 131 s on 8 vCPUs (Intel Xeon).", "PBEsol relaxations and responses to fields and strains, for 3 phases, in our DFT code (96 atoms): 2,159 s on 16 vCPUs (AMD EPYC 9755).", "the phases relaxed again in LDA, in our DFT code, with steps from PET-MAD (96 atoms): 119 s on 8 vCPUs (AMD EPYC).", "LDA relaxations and responses to fields and strains, for 3 phases, in our DFT code (96 atoms): 1,557 s on 16 vCPUs (Intel Xeon).", "HSE06 relaxations and responses to fields and strains, for 3 phases, in our DFT code (96 atoms): 490 s on one H100."]}